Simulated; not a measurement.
{"formula": "CaNb2O6", "space_group": "Pbcn", "property": "relaxed structure and ground state", "method": {"name": "PBE0", "program": "dft", "in_general": "The crystal is relaxed with density functional theory in a plane-wave PAW code, using PBE0, a hybrid functional with a quarter of exact exchange, with spin. DFT starts from a learned potential's guess (PET-MAD or PET-OMat) where that lies near the starting structure, and from the starting structure too where the guess goes far. A few collinear magnetic orders are tried wherever a moment survives, and the relaxation keeps the starting symmetry unless such an order lowers it. All this is at 0 K, for perfectly ordered crystals, without zero-point energy, spin–orbit coupling, a Hubbard U or long-range dispersion forces. Here r²SCAN relaxes each crystal first and searches its magnetic orders. PBE0 then relaxes it again on a coarser k-mesh, and its energy is corrected to the usual mesh by the change that r²SCAN shows between the two. In HSE06, where we tested it, that leaves an error of about 2 meV per atom in an insulator, and up to 20 in a metal. Where both functionals give a crystal no moments and a gap of over 0.15 eV, and r²SCAN shows that the coarser mesh displaces its structure, that is corrected in the same way."}, "structure": {"cell": {"a": 14.983, "b": 5.824, "c": 5.199}, "sites": [["Ca", "4c", 0, 0.2163, 0.25], ["Nb", "8d", 0.1657, 0.3165, 0.7072], ["O", "8d", 0.0885, 0.1066, 0.6014], ["O", "8d", 0.1019, 0.4269, 1.0022], ["O", "8d", 0.2434, 0.359, 0.3823]], "relaxed_in": "PBE0", "starting_structure": "a measured one from the Crystallography Open Database", "before_relaxation": {"space_group": "Pbcn", "cell": {"a": 14.926, "b": 5.752, "c": 5.204}, "sites": [["Ca", "4c", 0, 0.2244, 0.25], ["Nb", "8d", 0.1653, 0.3166, 0.7013], ["O", "8d", 0.0893, 0.0997, 0.596], ["O", "8d", 0.1003, 0.428, 0.9944], ["O", "8d", 0.2424, 0.3649, 0.3734]]}}, "values": {"volume_Å3_per_atom": 12.6, "density_g_per_cm3": 4.71, "formation_energy_eV_per_atom": -2.99, "band_gap_eV": 6.25, "least_direct_gap_eV": 6.31, "magnetic_order": "none"}, "measured": ["Measured at an unlisted temperature: a = 14.926 Å, b = 5.752 Å and c = 5.204 Å (Cummings and Simonsen, American Mineralogist 55, 90, 1970; COD 9000191). The relaxed volume is 1.5% larger. In the measured cell, the relaxed fractional coordinates put every atom within 0.06 Å of its measured place."], "notes_on_the_results": {"notes": ["Relaxed CaNb₂O₆: space group Pbcn, 36 atoms in the primitive cell, 12.60 Å³ per atom, 4.71 g/cm³", "Neighbours: Ca has 8 O (6 at 2.34 to 2.43 and 2 at 2.89 Å). Nb has 6 O (5 at 1.77 to 2.07 and 1 at 2.40 Å) [NbO₆ octahedron, uneven bonds, angles 71 to 104°]. O1 has 1 Nb at 1.77 Å and 2 Ca at 2.35 and 2.43 Å. O2 has 2 Nb at 1.92 and 2.07 Å (115° apart) and 2 Ca at 2.34 and 2.89 Å. O3 has 3 Nb (1 at 1.93, 1 at 2.07 and 1 at 2.40 Å, the nearest two 136° apart). The shortest Nb–Nb distance is 3.37 Å, Ca–Nb 3.49 Å and Ca–Ca 3.62 Å.", "Formation energy: −2.990 eV per atom, from fcc Ca (space group Fm-3m), bcc Nb (space group Im-3m) and O₂ molecules.", "Magnetism: no moments.", "r²SCAN had relaxed the crystal to 12.58 Å³ per atom.", "Band gap (PBE0): 6.25 eV, indirect, from a point near k = (0, 0, 0.33) to Γ. The least direct gap is 6.31 eV, at Γ. On this structure r²SCAN's gap is 4.36 eV, and its least direct gap is 4.43 eV. Here k is in the reciprocal axes of the conventional cell."]}, "run_times": {"this_calculation": ["r²SCAN single point, 3 runs (36 atoms): from 9 s (100 k-points) to 17 s (24 k-points, spin-polarised) on 16 vCPUs (AMD EPYC), summing to 35 s.", "r²SCAN single point (36 atoms, 9 k-points): 16 s on 4 vCPUs (AMD EPYC).", "r²SCAN relaxation (36 atoms, 24 k-points, 8 steps): 72 s on 16 vCPUs (Intel Xeon).", "PBE0 relaxation (36 atoms, 9 k-points, 10 steps): 13 min on 16 vCPUs (AMD EPYC).", "r²SCAN single point with band energies, 2 runs (36 atoms, 24 k-points): 15 s (bands at 48 k-points) and 21 s (bands at 17 k-points) on 16 vCPUs.", "r²SCAN single point with band energies (36 atoms, 24 k-points, bands at 6 k-points): 23 s on 4 vCPUs (AMD EPYC).", "PBE0 single point with band energies (36 atoms, 12 k-points, bands at 3 k-points): 85 s on 16 vCPUs (AMD EPYC).", "Together these used 4.4 vCPU-hours."]}}